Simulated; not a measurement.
{"formula": "NiIrZnSn", "space_group": "F-43m", "property": "Mössbauer parameters", "of": {"nucleus": "119Sn"}, "method": {"name": "r²SCAN", "program": "dft", "known_error": "In our tests its isomer shifts missed 27 measured ones by 0.12 mm/s on average, and its splittings were typically a quarter off, and too large for tin(II)."}, "notes": ["The parameters are for atoms at rest. Velocities are for the γ ray of 23.87 keV.", "The hyperfine field rests on the calculated magnetic order, leaves out its orbital and dipolar parts, and isn't given as a value. At Sb in Pd₂MnSb it was 15% too large (Phys. Rev. C 13, OSTI 7362589).", "The isomer shift is against CaSnO₃ or SnO₂, from the density at the nucleus by a straight line that is fitted to the measured shifts of 27 sites. How well it ranks similar crystals hasn't been tested.", "The values leave out spin–orbit coupling."], "caution": "Some of these results are doubtful; see the notes after them.", "values": {"sites": {"Sn": {"isomer_shift_mm_per_s": 1.14, "quadrupole_splitting_mm_per_s": 0, "contact_hyperfine_field_T": null}}}, "structure": {"cell": {"a": 6.155}, "sites": [["Ni", "4a", 0, 0, 0], ["Ir", "4b", 0.5, 0.5, 0.5], ["Zn", "4c", 0.25, 0.25, 0.25], ["Sn", "4d", 0.75, 0.75, 0.75]], "relaxed_in": "r²SCAN", "starting_structure": "a calculated one from the Alexandria database"}, "ground_state": {"method": "r²SCAN", "program": "dft", "energy_above_hull_meV_per_atom": 119, "magnetic_order": "ferromagnetic", "kind_of_order_is_decided_in_this_method": false}, "notes_on_the_results": {"notes": ["The run for the nuclei lost most of the crystal's weak moments, so its values aren't those of the magnetic state.", "At Sn the calculation gives a contact hyperfine field of zero.", "By Löwdin's projections, Sn's valence shell holds 1.40 s and 3.19 p electrons. These counts move charge from anions to cations, so they compare only between sites with like neighbours, and to about 0.03 electron. In a few test crystals an s electron was worth about +3.6 mm/s of shift, and a p electron −0.4.", "The remaining notes are on the crystal's structure and ground state.", "The magnetic order is undecided, since the lowest states are too close to rank with confidence. DFT often gives a metal weak moments that the real one lacks, so this one's may not be real."]}, "run_times": {"this_property": ["r²SCAN single point with electric field gradients (4 atoms, 26×26×26 k-mesh, spin-polarised): 94 s on 16 vCPUs (Intel Xeon).", "r²SCAN single point with electric field gradients (4 atoms, 19×19×19 k-mesh, spin-polarised): 2.8 min on 4 vCPUs (Intel Xeon).", "r²SCAN single point (4 atoms, 15×15×15 k-mesh, spin-polarised): 94 s on 4 vCPUs (Intel Xeon).", "Together these used 42 vCPU-minutes."]}}